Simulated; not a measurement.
{"formula": "CdMn2SnCl8", "space_group": "P2/m", "property": "band gap", "method": {"name": "HSE06, without phonons or spin–orbit coupling, but for the values that name the coupling", "program": "dft", "known_error": "We have no test on such magnets, and in our tests on 44 magnetic insulators of 3d metals HSE06 missed the measured gap by 0.7 eV on average."}, "notes": ["Whether the gap is direct is judged in the zone of the magnetic cell, which is twice as large as the crystal's primitive cell and folds its bands.", "Excitations within a partly filled d shell can absorb light far below this gap.", "That is with the moments along c, and is only an estimate, since a magnet's band edges may be other states in the two methods.", "The remaining notes are on the crystal's structure and ground state.", "r²SCAN+U+rVV10 can choose the wrong magnetic order, or give one to a crystal that really has none."], "values": {"band_gap_eV": 3.67, "gap_type": "indirect", "least_direct_gap_eV": 3.84, "band_gap_with_spin_orbit_eV": 3.67, "sizes_of_the_largest_moments_within_atomic_spheres_μB": {"Mn": 4.51}}, "structure": {"cell": {"a": 5.982, "b": 7.797, "c": 6.317, "beta": 90.38}, "sites": [["Cd", "1a", 0, 0, 0], ["Mn", "2l", 0.5, 0.2432, 0.5], ["Sn", "1b", 0, 0.5, 0], ["Cl", "2m", 0.2645, 0, 0.6551], ["Cl", "2n", 0.276, 0.5, 0.6401], ["Cl", "4o", 0.2565, 0.2338, 0.1697]], "relaxed_in": "r²SCAN+U+rVV10 (U = 1.7 eV on Mn)", "starting_structure": "a calculated one from the Alexandria database"}, "ground_state": {"method": "r²SCAN+U+rVV10", "program": "dft", "energy_above_hull_meV_per_atom": 45, "band_gap_eV": 3.01, "band_gap_with_spin_orbit_eV": 3.01, "magnetic_order": "antiferromagnetic"}, "notes_on_the_results": {"notes": ["Spin–orbit coupling doesn't change the gap in r²SCAN+U+rVV10 on this structure, and so is taken not to change HSE06's."]}, "run_times": {"this_property": ["HSE06 single point with band energies (24 atoms, 18 k-points, bands at 9 k-points, spin-polarised): 73 s on 32 vCPUs (Intel Xeon)."]}}